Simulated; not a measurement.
{"formula": "BaFe4Sb12", "space_group": "Im-3", "property": "orbital make-up of the electronic states", "method": {"name": "r²SCAN, with Löwdin's projections of the states", "program": "our DFT code", "known_error": "In our tests on 61 crystals, our DFT code and VASP agreed within 0.05 eV on a centre and 1 point on a share nine times in ten, but another choice of orbitals often changes a share by 10 to 60% of itself, and typically moves a centre by 0.1 eV, or by 0.3 for an early metal's d and 0.7 for a metal's p."}, "notes": ["Our DFT code projects the states on free atoms' orbitals, made orthogonal by Löwdin's method, and our own script averages over energy, so counts and shares are approximate.", "A shell's centre is the mean energy of the middle 80% of its filled states, over all its element's atoms, and its marks are the means around their 10% and 90% points. Its count includes its share of the bonds, so a formally empty shell has one too.", "Energies are from the Fermi level, and states are counted down to −12 eV, or −17 for Ba 5p, Sb 5s and Sb 5p. A shell may have gaps between its marks, so its centre is a mean and needn't be a level. Weight in a distant band can pull a mark far out, and the centre too.", "Densities of states are of both spins, and are converged to about 5%, except beside narrow peaks and in dips. Those at the Fermi level are averaged over about 0.1 eV, so beside a steep edge they take in its tail.", "The rest of the states lies in shells that aren't named, such as most elements' outer s, or in no orbital, as between the atoms. Most metals' empty p shells aren't projected on, so their neighbours' counts and shares take in part of that weight.", "The empty d shell of Ba is projected on for the shares, and not for the counts.", "The d shell of Ba is wide enough to take in part of the neighbours' states, so its weight at the Fermi level can be too high.", "These states are calculated without spin–orbit coupling, which would split Ba 5p and Sb 5p.", "The remaining notes are on the crystal's structure and ground state.", "r²SCAN puts the magnetic metals Cr, Fe and Co too low in energy beside many of their compounds, so one that has been made can seem unstable, most of all where that element is among its competing phases.", "r²SCAN can give a metal moments that are too large, or that the real one lacks, and can choose the wrong order."], "structure": {"cell": {"a": 9.254}, "sites": [["Ba", "2a", 0, 0, 0], ["Fe", "8c", 0.25, 0.25, 0.25], ["Sb", "24g", 0, 0.1615, 0.3399]], "relaxed_in": "r²SCAN", "starting_structure": "a calculated one from the Materials Project"}, "values": {"filled_shells": {"Ba 5p": {"electrons_per_atom": 6.0, "centre_eV": -13.92, "lower_mark_eV": -14.0, "upper_mark_eV": -12.3}, "Fe 3d": {"electrons_per_atom": 7.0, "centre_eV": -1.75, "lower_mark_eV": -3.5, "upper_mark_eV": -0.4}, "Sb 5s": {"electrons_per_atom": 1.7, "centre_eV": -9.37, "lower_mark_eV": -11.6, "upper_mark_eV": -5.2}, "Sb 5p": {"electrons_per_atom": 3.4, "centre_eV": -3.11, "lower_mark_eV": -7.2, "upper_mark_eV": -1.0}}, "states_at_the_fermi_level_per_eV_per_atom": 0.33, "mean_states_per_eV_per_atom_in_ranges_from_the_fermi_level": {"−1.5 to 0 eV": 0.81, "−0.3 to 0 eV": 0.47, "0 to 0.3 eV": 0.26, "0 to 1.5 eV": 0.46}, "shares_at_the_fermi_level_percent": {"Fe 3d": 56, "Sb 5p": 30, "Ba 5d": 5, "Sb 5s": 4, "the rest": 5}, "states_at_the_fermi_level_per_eV_per_atom_of_its_element": {"Ba 5d": 0.25, "Fe 3d": 0.78, "Sb 5s": 0.019, "Sb 5p": 0.14}}, "ground_state": {"method": "r²SCAN", "program": "our DFT code", "energy_above_hull_meV_per_atom": 49, "magnetic_order": "antiferromagnetic"}, "notes_on_the_results": {"notes": ["Within 1.5 eV of the Fermi level the density of states, per eV and atom and averaged over about 0.1 eV, is highest (1.52) at −1.45 eV. Within 1.5 eV of the Fermi level it is lowest (0.11) at +0.55 eV."]}, "run_times": {"this_property": ["Our DFT code, r²SCAN single point with density of states, 2 runs (34 atoms, 4×4×4 k-mesh, 7×7×7 k-mesh for the density of states, spin-polarised): 2.7 to 3.3 min each on 16 vCPUs (AMD EPYC).", "Of these, the runs added for the analysis of the shells (methods run: r²SCAN) used 44 vCPU-minutes.", "Of these, the runs added for the analysis of the Fermi level (methods run: r²SCAN) used 53 vCPU-minutes.", "A calculation may also rest on runs that weren't added for it."]}}